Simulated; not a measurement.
{"formula": "VTc2O8", "space_group": "C2/m", "property": "magnetocrystalline anisotropy and orbital moments", "method": {"name": "r²SCAN with spin–orbit coupling, in the projected form, by second variation", "program": "dft", "known_error": "Our tests hardly cover such a crystal, and so don't give its error. r²SCAN has no unique form for spins that can tilt. On 60 random magnets with small cells, in the DFT code but with older PAW data and coarser k-meshes, the spin–orbit part in its multicollinear form, which we trust less, differed from the projected form's by a median of 21%, and had the other sign for 6. In the projected form, second variation came within 10% of self-consistent runs for 56 of the 58 of those that had both."}, "notes": ["These values belong to the calculated collinear order, which may well not be the real one, and another order would have others.", "An element's sites are numbered as they come in the structure.", "The remaining notes are on the crystal's structure and ground state.", "Without a U, the gap in r²SCAN+rVV10 of a compound with moments on an open d shell can be several times too narrow.", "r²SCAN+rVV10 can choose the wrong magnetic order, or give one to a crystal that really has none."], "caution": "Some of these results are doubtful; see the notes after them.", "values": {"anisotropy_constant_MJ_per_m3": 0.27, "anisotropy_energy_meV_per_magnetic_atom": 0.27, "easy_axis": "[−0.10 0 1]", "hard_axis": "b", "direction_is_clear_of_the_known_error": null, "orbital_moments_μB": {"spins along [−0.10 0 1]": {"V": -0.042, "Tc": -0.005, "O2": -0.001}, "spins along [401]": {"V": -0.039, "Tc": -0.005, "O2": 0.002}}}, "structure": {"cell": {"a": 9.691, "b": 5.607, "c": 5.876, "beta": 90.17}, "sites": [["V", "2a", 0, 0, 0], ["Tc", "4i", 0.3367, 0, 0.2902], ["O", "4i", 0.1735, 0, 0.1649], ["O", "4i", 0.325, 0, 0.5785], ["O", "8j", 0.0758, 0.2466, 0.8006]], "relaxed_in": "r²SCAN+rVV10", "starting_structure": "a calculated one from the Alexandria database"}, "ground_state": {"method": "r²SCAN+rVV10", "program": "dft", "energy_above_hull_meV_per_atom": 76, "magnetic_order": "antiferromagnetic"}, "notes_on_the_results": {"notes": ["In the calculated order, spins are opposed in 2/3 of the V–V pairs at 5.60 Å and in all at 5.88 Å. The real crystal's pattern can be another.", "These values may be far off, even in sign, since it is an insulator whose V has 1 of one spin's d orbitals, and none of the other's, over 80% full.", "Spin–orbit coupling is added to the collinear state by second variation. In r²SCAN the spin moments within atomic spheres are V ±1.44, Tc ±0.05, O3 ±0.04, O1 ±0.07 μB. Without spin–orbit coupling, and on a rough k-mesh, the gap is about 0.3 eV.", "The easiest direction comes out as [−0.10 0 1]. Spins along [401] cost 0.268 meV per magnetic atom more, and along b, the hardest, 0.382. The barrier between the first two is K = 0.269 MJ/m³, to within about 0.005 from the k-points and their smearing. In our tests on insulators semilocal functionals have missed by as much as this K, so which direction is easiest is in some doubt.", "In meV per magnetic atom, the energy along [401] less that along [−0.10 0 1] is made of +0.263 from spin–orbit coupling in second variation and +0.005 from the dipolar fields between the atoms (without a sample's shape). Half the change in each element's spin–orbit energy is V +0.053, Tc +0.222, O −0.010. That splits what two elements cause together equally between them, and would add up to the first part if second order were exact.", "Orbital moments are means over a site's atoms, projected on orthogonalised (Löwdin) atomic orbitals, in second variation, and positive where parallel to the atom's spin.", "The dipolar part is summed over the spin density of the run without spin–orbit coupling. It leaves out each atom's field on itself, taking an atom to be all the points that lie nearest to it. With touching spheres as the atoms, it would be +0.006 meV per magnetic atom, in place of +0.005.", "In its projected form, r²SCAN sees the spin density only along the direction that is being tested, so a tilt of the spins away from that direction has no exchange field.", "The finest k-mesh has 360 points, with a smearing of 0.05 eV. The directions are compared by their free energies at that smearing. The PAW data and the cutoff, of 594 eV, are the defaults of the DFT code.", "The anisotropy is for 0 K, and includes the dipolar energy. We haven't tested the orbital moments against measurements. The anisotropy belongs to the distorted crystal, and can be quite different in space group P-3m1, with which the relaxation began.", "The remaining notes are on the crystal's structure and ground state.", "The crystal's relaxation began in space group P-3m1 with 11 atoms in the primitive cell, and didn't keep that symmetry.", "A non-collinear magnetic order, of which none was calculated, is likely to be lower."]}, "run_times": {"this_property": ["r²SCAN single point (22 atoms, 45 k-points, spin-polarised): 19 s on 4 vCPUs (Intel Xeon).", "NumPy and SciPy, dipolar sum over the spin density: 13 s on 4 vCPUs (Intel Xeon).", "r²SCAN single point with force-theorem magnetic anisotropy, continued from the converged state (22 atoms, 45 k-points, 360-point k-mesh for the non-self-consistent bands, spin-polarised): 4.2 min on 4 vCPUs (Intel Xeon).", "Together these used 19 vCPU-minutes."]}}